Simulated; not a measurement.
{"formula": "Rb2Cu3F8", "space_group": "C2/m", "property": "magnetic ground state among collinear orders", "method": {"name": "r²SCAN", "program": "dft", "known_error": "On insulators without a U in our tests, it told rightly whether a magnet has a net moment or is an antiferromagnet in 124 of 135, missed measured ordered moments by 0.4 μB on average, and gave an order to 9 of 22 that really have none. Its competing phases and elements may have used any of our builds. Put on one zero, their energies agreed within 0.13 meV per atom in nine of ten, but about one magnetic run in fifty ended in another state."}, "notes": ["The moments are spins alone, and a site's is that within a sphere whose radius is about 0.4 of its atom's shortest bond.", "A label such as Cu1 counts that element's sites, in the structure's order."], "caution": "Some of these results are doubtful; see the notes after them.", "structure": {"cell": {"a": 11.824, "b": 5.875, "c": 6.36, "beta": 105.79}, "sites": [["Rb", "4i", 0.2896, 0, 0.8305], ["Cu", "2a", 0, 0, 0], ["Cu", "4h", 0, 0.2497, 0.5], ["F", "4i", 0.1012, 0, 0.4617], ["F", "4i", 0.3941, 0, 0.5027], ["F", "8j", 0.0729, 0.2219, 0.868]], "relaxed_in": "r²SCAN", "starting_structure": "a calculated one from the Alexandria database"}, "values": {"magnetic_order": "antiferromagnetic", "kind_of_order_is_decided_in_this_method": true, "net_moment_μB_per_formula_unit": 0.0, "site_moments_μB": {"Cu1": [0.74, -0.74], "Cu2": [0.78, -0.78], "F1": [0.1, -0.1], "F3": [0.06, -0.06]}, "list_of_orders": [{"order": "the ground state's order (spins opposed in half of the Cu2–Cu2 pairs at 2.94 Å, none of the Cu1–Cu2 pairs at 3.50 Å, all of the Cu2–Cu2 pairs at 5.87 Å, half at 5.91 Å and half of the Cu1–Cu2 pairs at 6.08 Å)", "energy_meV_per_magnetic_atom": -1.2}, {"order": "spins opposed in none of the Cu2–Cu2 pairs at 2.94 Å, none of the Cu1–Cu2 pairs at 3.50 Å, none of the Cu2–Cu2 pairs at 5.87 Å, all at 5.91 Å and all of the Cu1–Cu2 pairs at 6.08 Å", "energy_meV_per_magnetic_atom": -0.1}, {"order": "parallel spins", "energy_meV_per_magnetic_atom": 0}, {"order": "spins opposed in all of the Cu2–Cu2 pairs at 2.94 Å, half of the Cu1–Cu2 pairs at 3.50 Å, none of the Cu2–Cu2 pairs at 5.87 Å, all at 5.91 Å and half of the Cu1–Cu2 pairs at 6.08 Å", "energy_meV_per_magnetic_atom": 1.7}]}, "ground_state": {"method": "r²SCAN", "program": "dft", "energy_above_hull_meV_per_atom": 74}, "notes_on_the_results": {"notes": ["By their coarse meshes of k-points, the list's energies can be several meV off.", "Spins are opposed in half of the Cu2–Cu2 pairs at 2.94 Å and in none of the Cu1–Cu2 pairs at 3.50 Å. The spins form (110) layers 1.3 to 2.6 Å apart, three up and three down.", "This is the lowest state found from 14 collinear starts. The list's distances and energies, per Cu, are from rougher runs with fewer k-points, on the structure relaxed from parallel spins. With the full k-points, and relaxed only where that promised a gain, this state lies 1.2 meV per Cu below parallel spins. Relaxing this order promised next to no gain, so its structure is the one to which the parallel start relaxed. The list leaves out further states, from +0.8 up.", "Without a U, the gap in r²SCAN of a compound with moments on an open d shell can be several times too narrow."]}}